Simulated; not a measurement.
{"series": "the core lines of SiO₂ on Si(001) (model 3) and of stacks of the same bonding, by the stack's biaxial strain", "what_changes": "the stack's biaxial strain", "about": "These values are gathered from the members' own records, and the series may have further members that aren't given here. A pair of members is compared in the methods that have both. The methods disagree on it if two put it in opposite orders, each by more than any stated margin, and it's otherwise too close to tell if one is within that margin. Signs are counted likewise. A percentage is null where the mean size is within the margin. Agreement between methods doesn't show that they're right.", "quantities": [{"quantity": "the mean Si 2p binding energy from the valence edge of the first layer, in eV, in layer 1", "methods_and_checks": ["XPS binding energies by ΔSCF in VASP 6.6.1, with plane waves to 420 eV and PAW potentials, in the screened hybrid HSE06, the meta-GGA r²SCAN and the GGA PBEsol, each self-consistent. A binding energy is the total energy with one core electron taken from one atom, less the ground state's, with the atoms held. The valence electrons relax about the hole. The hole is spherical and has no spin, and the other core electrons are frozen, so there are no multiplets, spin–orbit splittings, satellites or widths. The structures were relaxed beforehand in our DFT code's HSE06. The runs have the one k-point (¼, ¼, ¼). The electron leaves the cell, and the hole's periodic images are removed by this study's own solution of Komsa and Pasquarello's model, with the layers' calculated optical permittivities. That leaves a lone hole at its nearest interface, with the thick layer on each side going on for ever, and with any layer of under 8.5 Å between them as it is. No layer has free carriers. Each binding energy is calculated as a difference from the same line in a gas, and put on an absolute scale by the measured Si 2p at 107.3 eV in SiH₄ (as given in Ozaki, arXiv:1607.05544, 2016). A shift uses no measured value. The valence edge of Si is its bulk's, at the layer's middle in the clean stack, in each functional's own bands, and a crystal's includes spin–orbit coupling. Its distance from this cell's last filled level is our DFT code's, with r²SCAN's for PBEsol. A measurement from the Fermi level is higher by that level's height over the edge. Against measurements, this study's HSE06 values (r²SCAN's at metals) were off on average by 0.32 eV (28.4%) in 55 shifts of atoms at interfaces or defects (with the right sign in 50 of the 51 of 0.3 eV or more), 0.33 eV (12.1%) in 16 shifts between layers (with the right sign in 16 of the 16 of 0.3 eV or more) and 0.42 eV (42% of a typical shift of 1 eV) in 38 lines counted from another element's or from a metal's Fermi level. Our marks are 25% with nine right signs in ten for each of the first two groups, and 0.5 eV for the third. By those, the first misses. Without GeO₂'s values, whose miss led us to change Ge's PAW file, the first group was 0.29 eV (26.6%) off, and the first misses. 49 more measured values have no calculated one. A measured peak's assignment to a bonding is itself often inferred, and some were measured on another shell, as Ga's and Ge's 3d. Of the shifts in the first two groups, Si's 36 were 0.20 eV (10.8%) off. As a test of the frozen core, HSE06's shifts between gas molecules were set against all-electron ΔSCF in PySCF: Si 2p was, on average over 5 shifts, 0.26 eV (12%) too large. Each value is a layer's mean, in one small model, and atoms of one bonding differ by a few tenths of an eV in a glass. The core is frozen but for the hole."], "members": [{"member": "-1.5% (Si, in a stack of SiO₂ on squeezed Si(001))", "note": "The disorder of so small a cell leaves a built-in field of about 0.5 V/nm in the film, in HSE06, which shifts its levels with depth.", "HSE06": 99.18, "r²SCAN": 99.31, "PBEsol": 99.63}, {"member": "0% (Si, in a stack of SiO₂ on Si(001) (model 3))", "note": "The disorder of so small a cell leaves a built-in field of about 0.5 V/nm in the film, in HSE06, which shifts its levels with depth. In our DFT code's HSE06 its barrier for holes from Si into amorphous SiO₂, as a mean over its interfaces, is 0.69 eV (15%) under the median of 4 laboratories' measurements.", "HSE06": 99.15, "r²SCAN": 99.28, "PBEsol": 99.6}, {"member": "+1.5% (Si, in a stack of SiO₂ on stretched Si(001))", "note": "The disorder of so small a cell leaves a built-in field of about 0.5 V/nm in the film, in HSE06, which shifts its levels with depth.", "HSE06": 99.3, "r²SCAN": 99.43, "PBEsol": 99.75}], "agreement": {"margin": 0.1, "all methods": {"on_each_member's_sign": {"agree": 3, "disagree": 0}, "on_each_pair's_order": {"agree": 2, "disagree": 0, "too_close_to_tell": 1}}, "r²SCAN against HSE06": {"on_each_member's_sign": {"agree": 3, "disagree": 0}, "on_each_pair's_order": {"agree": 2, "disagree": 0, "too_close_to_tell": 1}, "mean_difference": 0.13, "mean_absolute_difference_as_percent_of_the_mean_size": 0.1, "mean_absolute_difference_in_changes_between_members_as_percent_of_their_mean_size": null}, "PBEsol against HSE06": {"on_each_member's_sign": {"agree": 3, "disagree": 0}, "on_each_pair's_order": {"agree": 2, "disagree": 0, "too_close_to_tell": 1}, "mean_difference": 0.45, "mean_absolute_difference_as_percent_of_the_mean_size": 0.5, "mean_absolute_difference_in_changes_between_members_as_percent_of_their_mean_size": null}}}, {"quantity": "the mean O 1s binding energy from the valence edge of the first layer, in eV, in layer 2", "methods_and_checks": ["XPS binding energies by ΔSCF in VASP 6.6.1, with plane waves to 420 eV and PAW potentials, in the screened hybrid HSE06, the meta-GGA r²SCAN and the GGA PBEsol, each self-consistent. A binding energy is the total energy with one core electron taken from one atom, less the ground state's, with the atoms held. The valence electrons relax about the hole. The hole is spherical and has no spin, and the other core electrons are frozen, so there are no multiplets, spin–orbit splittings, satellites or widths. The structures were relaxed beforehand in our DFT code's HSE06. The runs have the one k-point (¼, ¼, ¼). The electron leaves the cell, and the hole's periodic images are removed by this study's own solution of Komsa and Pasquarello's model, with the layers' calculated optical permittivities. That leaves a lone hole at its nearest interface, with the thick layer on each side going on for ever, and with any layer of under 8.5 Å between them as it is. No layer has free carriers. Each binding energy is calculated as a difference from the same line in a gas, and put on an absolute scale by the measured O 1s at 539.9 eV in H₂O (as given in Huang, J. Chem. Theory Comput., 20, 7990, 2024). A shift uses no measured value. The valence edge of Si is its bulk's, at the layer's middle in the clean stack, in each functional's own bands, and a crystal's includes spin–orbit coupling. Its distance from this cell's last filled level is our DFT code's, with r²SCAN's for PBEsol. A measurement from the Fermi level is higher by that level's height over the edge. Against measurements, this study's HSE06 values (r²SCAN's at metals) were off on average by 0.32 eV (28.4%) in 55 shifts of atoms at interfaces or defects (with the right sign in 50 of the 51 of 0.3 eV or more), 0.33 eV (12.1%) in 16 shifts between layers (with the right sign in 16 of the 16 of 0.3 eV or more) and 0.42 eV (42% of a typical shift of 1 eV) in 38 lines counted from another element's or from a metal's Fermi level. Our marks are 25% with nine right signs in ten for each of the first two groups, and 0.5 eV for the third. By those, the first misses. Without GeO₂'s values, whose miss led us to change Ge's PAW file, the first group was 0.29 eV (26.6%) off, and the first misses. 49 more measured values have no calculated one. A measured peak's assignment to a bonding is itself often inferred, and some were measured on another shell, as Ga's and Ge's 3d. Of the shifts in the first two groups, O's 12 were 0.50 eV (32.1%) off. As a test of the frozen core, HSE06's shifts between gas molecules were set against all-electron ΔSCF in PySCF: O 1s was, on average over 15 shifts, 0.02 eV (1%) off. Each value is a layer's mean, in one small model, and atoms of one bonding differ by a few tenths of an eV in a glass. The core is frozen but for the hole."], "members": [{"member": "-1.5% (amorphous SiO₂, in a stack of SiO₂ on squeezed Si(001))", "note": "The disorder of so small a cell leaves a built-in field of about 0.5 V/nm in the film, in HSE06, which shifts its levels with depth.", "HSE06": 532.43, "r²SCAN": 532.74, "PBEsol": 532.91}, {"member": "0% (amorphous SiO₂, in a stack of SiO₂ on Si(001) (model 3))", "note": "The disorder of so small a cell leaves a built-in field of about 0.5 V/nm in the film, in HSE06, which shifts its levels with depth. In our DFT code's HSE06 its barrier for holes from Si into amorphous SiO₂, as a mean over its interfaces, is 0.69 eV (15%) under the median of 4 laboratories' measurements.", "HSE06": 532.31, "r²SCAN": 532.62, "PBEsol": 532.79}, {"member": "+1.5% (amorphous SiO₂, in a stack of SiO₂ on stretched Si(001))", "note": "The disorder of so small a cell leaves a built-in field of about 0.5 V/nm in the film, in HSE06, which shifts its levels with depth.", "HSE06": 532.43, "r²SCAN": 532.73, "PBEsol": 532.91}], "agreement": {"margin": 0.1, "all methods": {"on_each_member's_sign": {"agree": 3, "disagree": 0}, "on_each_pair's_order": {"agree": 2, "disagree": 0, "too_close_to_tell": 1}}, "r²SCAN against HSE06": {"on_each_member's_sign": {"agree": 3, "disagree": 0}, "on_each_pair's_order": {"agree": 2, "disagree": 0, "too_close_to_tell": 1}, "mean_difference": 0.307, "mean_absolute_difference_as_percent_of_the_mean_size": 0.1, "mean_absolute_difference_in_changes_between_members_as_percent_of_their_mean_size": null}, "PBEsol against HSE06": {"on_each_member's_sign": {"agree": 3, "disagree": 0}, "on_each_pair's_order": {"agree": 2, "disagree": 0, "too_close_to_tell": 1}, "mean_difference": 0.48, "mean_absolute_difference_as_percent_of_the_mean_size": 0.1, "mean_absolute_difference_in_changes_between_members_as_percent_of_their_mean_size": null}}}, {"quantity": "the mean Si 2p binding energy from the valence edge of the first layer, in eV, in layer 2", "methods_and_checks": ["XPS binding energies by ΔSCF in VASP 6.6.1, with plane waves to 420 eV and PAW potentials, in the screened hybrid HSE06, the meta-GGA r²SCAN and the GGA PBEsol, each self-consistent. A binding energy is the total energy with one core electron taken from one atom, less the ground state's, with the atoms held. The valence electrons relax about the hole. The hole is spherical and has no spin, and the other core electrons are frozen, so there are no multiplets, spin–orbit splittings, satellites or widths. The structures were relaxed beforehand in our DFT code's HSE06. The runs have the one k-point (¼, ¼, ¼). The electron leaves the cell, and the hole's periodic images are removed by this study's own solution of Komsa and Pasquarello's model, with the layers' calculated optical permittivities. That leaves a lone hole at its nearest interface, with the thick layer on each side going on for ever, and with any layer of under 8.5 Å between them as it is. No layer has free carriers. Each binding energy is calculated as a difference from the same line in a gas, and put on an absolute scale by the measured Si 2p at 107.3 eV in SiH₄ (as given in Ozaki, arXiv:1607.05544, 2016). A shift uses no measured value. The valence edge of Si is its bulk's, at the layer's middle in the clean stack, in each functional's own bands, and a crystal's includes spin–orbit coupling. Its distance from this cell's last filled level is our DFT code's, with r²SCAN's for PBEsol. A measurement from the Fermi level is higher by that level's height over the edge. Against measurements, this study's HSE06 values (r²SCAN's at metals) were off on average by 0.32 eV (28.4%) in 55 shifts of atoms at interfaces or defects (with the right sign in 50 of the 51 of 0.3 eV or more), 0.33 eV (12.1%) in 16 shifts between layers (with the right sign in 16 of the 16 of 0.3 eV or more) and 0.42 eV (42% of a typical shift of 1 eV) in 38 lines counted from another element's or from a metal's Fermi level. Our marks are 25% with nine right signs in ten for each of the first two groups, and 0.5 eV for the third. By those, the first misses. Without GeO₂'s values, whose miss led us to change Ge's PAW file, the first group was 0.29 eV (26.6%) off, and the first misses. 49 more measured values have no calculated one. A measured peak's assignment to a bonding is itself often inferred, and some were measured on another shell, as Ga's and Ge's 3d. Of the shifts in the first two groups, Si's 36 were 0.20 eV (10.8%) off. As a test of the frozen core, HSE06's shifts between gas molecules were set against all-electron ΔSCF in PySCF: Si 2p was, on average over 5 shifts, 0.26 eV (12%) too large. Each value is a layer's mean, in one small model, and atoms of one bonding differ by a few tenths of an eV in a glass. The core is frozen but for the hole."], "members": [{"member": "-1.5% (amorphous SiO₂, in a stack of SiO₂ on squeezed Si(001))", "note": "The disorder of so small a cell leaves a built-in field of about 0.5 V/nm in the film, in HSE06, which shifts its levels with depth.", "HSE06": 103.37, "r²SCAN": 103.62, "PBEsol": 103.55}, {"member": "0% (amorphous SiO₂, in a stack of SiO₂ on Si(001) (model 3))", "note": "The disorder of so small a cell leaves a built-in field of about 0.5 V/nm in the film, in HSE06, which shifts its levels with depth. In our DFT code's HSE06 its barrier for holes from Si into amorphous SiO₂, as a mean over its interfaces, is 0.69 eV (15%) under the median of 4 laboratories' measurements.", "HSE06": 103.33, "r²SCAN": 103.57, "PBEsol": 103.5}, {"member": "+1.5% (amorphous SiO₂, in a stack of SiO₂ on stretched Si(001))", "note": "The disorder of so small a cell leaves a built-in field of about 0.5 V/nm in the film, in HSE06, which shifts its levels with depth.", "HSE06": 103.5, "r²SCAN": 103.74, "PBEsol": 103.68}], "agreement": {"margin": 0.1, "all methods": {"on_each_member's_sign": {"agree": 3, "disagree": 0}, "on_each_pair's_order": {"agree": 2, "disagree": 0, "too_close_to_tell": 1}}, "r²SCAN against HSE06": {"on_each_member's_sign": {"agree": 3, "disagree": 0}, "on_each_pair's_order": {"agree": 2, "disagree": 0, "too_close_to_tell": 1}, "mean_difference": 0.243, "mean_absolute_difference_as_percent_of_the_mean_size": 0.2, "mean_absolute_difference_in_changes_between_members_as_percent_of_their_mean_size": 5.9}, "PBEsol against HSE06": {"on_each_member's_sign": {"agree": 3, "disagree": 0}, "on_each_pair's_order": {"agree": 2, "disagree": 0, "too_close_to_tell": 1}, "mean_difference": 0.177, "mean_absolute_difference_as_percent_of_the_mean_size": 0.2, "mean_absolute_difference_in_changes_between_members_as_percent_of_their_mean_size": 5.9}}}]}